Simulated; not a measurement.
{"formula": "VTe2", "space_group": "R-3m", "property": "a calculation that gave no result", "of": {"calculation": "magnetocrystalline anisotropy", "settings": {"functional": "r2SCAN", "self-consistent": false}}, "method": {"name": "magnetocrystalline anisotropy, for the crystal as relaxed in r²SCAN+rVV10", "program": "dft"}, "notes": ["The remaining notes are on the crystal's structure and ground state.", "r²SCAN+rVV10 can give a metal moments that are too large, or that the real one lacks, and can choose the wrong order."], "caution": "The crystal's structure or ground state is in some doubt; see the notes after the results.", "structure": {"cell": {"a": 3.618, "c": 82.852}, "sites": [["V", "6c", 0, 0, 0.0416], ["V", "6c", 0, 0, 0.4583], ["Te", "6c", 0, 0, 0.1041], ["Te", "6c", 0, 0, 0.1458], ["Te", "6c", 0, 0, 0.2708], ["Te", "6c", 0, 0, 0.3125]], "relaxed_in": "r²SCAN+rVV10", "starting_structure": "a calculated one from the Open Quantum Materials Database"}, "ground_state": {"method": "r²SCAN+rVV10", "program": "dft", "energy_above_hull_meV_per_atom": 138, "magnetic_order": "antiferromagnetic", "kind_of_order_is_decided_in_this_method": false}, "notes_on_the_results": {"notes": ["The anisotropy is not settled, since the spins' response to spin–orbit coupling comes out unstable. An unstable response may be the method's fault, or the calculated collinear order may be no minimum.", "The remaining notes are on the crystal's structure and ground state.", "The crystal's relaxation moved far from the starting structure.", "The crystal's relaxation began in space group C222_1 with 12 atoms in the primitive cell, and ended within 0.03 Å of the higher symmetry of space group R-3m.", "The crystal lies 138 meV per atom above another structure of this formula, one built by analogy with a form of MnTe₂, in space group Pa-3.", "Another structure of this formula, one from the Materials Project in space group P-3m1, lies 34 meV per atom below the crystal.", "The magnetic order is undecided, since the lowest states are too close to rank with confidence.", "The ground state's bands, in r²SCAN+rVV10, touch or overlap only slightly, and that functional can close a real gap."]}, "run_times": {"this_calculation": ["r²SCAN single point with force-theorem magnetic anisotropy, stopped by an error, 3 runs (12 atoms, 140 k-points, spin-polarised): 3.4 to 7.3 min each on 16 vCPUs, summing to 18 min."]}}